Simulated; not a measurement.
{"formula": "AgCuCdSnSe4", "space_group": "I-4", "property": "Bader charges", "method": {"name": "r²SCAN+rVV10, with Bader's analysis of the density", "program": "our DFT code", "known_error": "In our tests on over 100 crystals, our DFT code's and VASP's mean charges of an element differed by 0.01 e in the median, and by about 0.3 e at most, in perchlorates, where our DFT code's match a calculation with all the electrons."}, "notes": ["A Bader charge is not an oxidation state: in a salt it's usually smaller, and in an alloy it also counts how the atoms share the space.", "Our own script averages the atoms' charges, and gives any maximum of the density on a bond between two like atoms of a non-metal or metalloid to those atoms.", "Electrons between the atoms, as in an electride, count as an atom's unless the density has a maximum there.", "The values leave out spin–orbit coupling.", "The remaining notes are on the crystal's structure and ground state.", "r²SCAN+rVV10 puts Cu's and Ag's filled d levels too high, so such a compound's gap is typically 0.6 to 1.1 eV too narrow, and can close."], "structure": {"cell": {"a": 5.825, "c": 12.164}, "sites": [["Ag", "2a", 0, 0, 0], ["Cu", "2c", 0, 0.5, 0.25], ["Cd", "2b", 0, 0, 0.5], ["Sn", "2d", 0, 0.5, 0.75], ["Se", "8g", 0.2363, 0.2598, 0.1341]], "relaxed_in": "r²SCAN+rVV10", "starting_structure": "a calculated one from the Open Quantum Materials Database"}, "values": {"mean_charges_e": {"Ag": 0.3, "Cu": 0.44, "Cd": 0.79, "Sn": 1.24, "Se": -0.69}, "mean_basin_volumes_Å3": {"Ag": 23.4, "Cu": 15.6, "Cd": 21.8, "Sn": 22.1, "Se": 30.9}}, "ground_state": {"method": "r²SCAN+rVV10", "program": "our DFT code", "energy_above_hull_meV_per_atom": 24, "magnetic_order": "none"}, "run_times": {"this_property": ["Our DFT code, r²SCAN+rVV10 single point with Bader charges (8 atoms, 432 k-points): 30 s on 4 vCPUs (AMD EPYC)."]}}